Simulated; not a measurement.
{"formula": "SrAlCr2O8", "space_group": "Cm", "property": "electric field gradients and quadrupole couplings", "method": {"name": "r²SCAN+U (U = 1 eV on Cr)", "program": "dft", "known_error": "In our tests on 74 crystals, none a known magnet or with a U, 83 quadrupole couplings lay typically 10% from the measured ones, but small ones can be far off, and in four salts with nearly degenerate d orbitals Fe's Mössbauer splittings were mostly 1.6 to 3 times too large."}, "notes": ["The gradients are for atoms at rest. Vzz is the tensor's principal value of largest size. A coupling is the size of eQVzz/h, for the isotope's tabulated quadrupole moment Q (Stone, IAEA, INDC(NDS)-0833, 2021). A site's number counts its element's sites in the structure's order.", "The gradients are those of the magnetic state, whose order, uneven filling of the orbitals or slight distortion can give a site a gradient or an asymmetry that the structure's symmetry forbids. Where it makes a site's atoms differ, the largest is given. An NQR line leaves out the hyperfine field of that order, which would split it.", "The remaining notes are on the crystal's structure and ground state.", "r²SCAN+U can choose the wrong magnetic order, or give one to a crystal that really has none."], "caution": "Some of these results are doubtful; see the notes after them.", "values": {"sites": {"Sr": {"Vzz_1e21_V_per_m2": -10.4, "asymmetry": 0.04, "isotope": "87Sr", "quadrupole_coupling_size_MHz": 76.4, "highest_NQR_line_MHz": 12.7}, "Al": {"Vzz_1e21_V_per_m2": -0.34, "asymmetry": 0.03, "Vzz_axis": "at 49° to its shortest bond (to O)", "isotope": "27Al", "quadrupole_coupling_size_MHz": 1.22, "highest_NQR_line_MHz": 0.365}, "Cr1": {"Vzz_1e21_V_per_m2": -4.05, "asymmetry": 0.35, "isotope": "53Cr", "quadrupole_coupling_size_MHz": 14.7, "highest_NQR_line_MHz": 7.48}, "Cr2": {"Vzz_1e21_V_per_m2": 4.67, "asymmetry": 0.52, "isotope": "53Cr", "quadrupole_coupling_size_MHz": 16.9, "highest_NQR_line_MHz": 8.84}, "O1": {"Vzz_1e21_V_per_m2": 4.78, "asymmetry": 0.39, "isotope": "17O", "quadrupole_coupling_size_MHz": 2.96, "highest_NQR_line_MHz": 0.863}, "O2": {"Vzz_1e21_V_per_m2": 3.08, "asymmetry": 0.78, "isotope": "17O", "quadrupole_coupling_size_MHz": 1.91, "highest_NQR_line_MHz": 0.523}, "O3": {"Vzz_1e21_V_per_m2": 3.13, "asymmetry": 0.86, "isotope": "17O", "quadrupole_coupling_size_MHz": 1.94, "highest_NQR_line_MHz": 0.525}, "O4": {"Vzz_1e21_V_per_m2": 5.1, "asymmetry": 0.32, "isotope": "17O", "quadrupole_coupling_size_MHz": 3.16, "highest_NQR_line_MHz": 0.929}, "O5": {"Vzz_1e21_V_per_m2": 4.84, "asymmetry": 0.38, "isotope": "17O", "quadrupole_coupling_size_MHz": 3.0, "highest_NQR_line_MHz": 0.876}, "O6": {"Vzz_1e21_V_per_m2": 4.97, "asymmetry": 0.25, "isotope": "17O", "quadrupole_coupling_size_MHz": 3.08, "highest_NQR_line_MHz": 0.912}}}, "structure": {"cell": {"a": 9.202, "b": 5.311, "c": 6.693, "beta": 90.02}, "sites": [["Sr", "2a", 0, 0, 0], ["Al", "2a", 0.0142, 0, 0.5014], ["Cr", "2a", 0.3467, 0, 0.2511], ["Cr", "2a", 0.6795, 0, 0.7507], ["O", "2a", 0.1725, 0, 0.3227], ["O", "2a", 0.3566, 0, 0.0085], ["O", "2a", 0.691, 0, 0.9936], ["O", "2a", 0.8511, 0, 0.6684], ["O", "4b", 0.0909, 0.2403, 0.6772], ["O", "4b", 0.4316, 0.2599, 0.3296]], "relaxed_in": "r²SCAN+U (U = 1 eV on Cr)", "starting_structure": "a calculated one from the Alexandria database"}, "ground_state": {"method": "r²SCAN+U", "program": "dft", "energy_above_hull_meV_per_atom": 98, "magnetic_order": "ferromagnetic"}, "notes_on_the_results": {"notes": ["By Löwdin's projections, Al's p orbital along the axis of Vzz holds 0.45 electrons, and the two across it 0.41 each on average. These counts move charge from anions to cations, so they compare only between sites with like neighbours, and to about 0.03 electron. In our tests an imbalance of under 0.2 electron followed the gradient poorly.", "At Sr, Cr1, Cr2, O1, O2, O3, O4, O5 and O6, a coarser mesh of k-points may change the gradient by up to a quarter, or by 0.04 × 10²¹ V/m² where it is small.", "Where the asymmetry is near 1, Vzz's sign and axis say little.", "The remaining notes are on the crystal's structure and ground state.", "The crystal's relaxation began in space group P-3m1 with 12 atoms in the primitive cell, and didn't keep that symmetry.", "The electrons with a U may settle in several states, and this is the lowest that a search found in this cell.", "The ground state's Fermi level lies about 0.2 eV above a gap of about 1.9 eV, with 1 electron between them for every 12 atoms.", "The crystal comes out as a metal with its U, which suits insulators: a U favours moments, and an order of charges or orbitals that would open a gap can be missed."]}, "run_times": {"this_property": ["r²SCAN+U single point with electric field gradients, 2 runs (12 atoms, spin-polarised): 46 s (576 k-points) and 81 s (1,152 k-points) on 16 vCPUs (AMD EPYC).", "r²SCAN+U single point (12 atoms, 576 k-points, spin-polarised): 60 s on 16 vCPUs (AMD EPYC).", "Together these used 50 vCPU-minutes."]}}